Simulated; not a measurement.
{"formula": "HfZn2", "space_group": "P6_3/mmc", "property": "optical response and colour of a metal", "method": {"name": "r²SCAN", "program": "dft", "known_error": "In our tests on 21 metals, its reflectance near 633 nm missed the measured one by 4 percentage points in the median, but by 19 to 28 in copper, TiN and AuAl₂, and in an earlier test by 38 in VN."}, "notes": ["The spectrum is that of independent particles, without local fields or spin–orbit coupling. The free electrons' damping isn't calculated, but taken as 0.1 eV. The transitions between bands are smeared by 0.1 eV, and their lifetimes, which would smooth peaks and dips, are left out.", "A reflectance is a flat surface's at normal incidence, and the colour is that of its mirror reflection in daylight. They and ε are means over polarisations. The film is free-standing and has that mean ε, and the sunlight is AM1.5G. The sphere is far smaller than the wavelength, and a value for a range is a mean over photon energy.", "The lowest plasmon is taken as the first energy at which ε₁ rises through zero with an ε₂ under 2, or under 5 if that zero is sharp. The strongest peak of energy loss can lie far higher. Over 8 eV ε₁ often grazes zero, so the plasmon can be many eV wide, and another zero could have counted. Its energy hasn't been tested against measurement.", "The remaining notes are on the crystal's structure and ground state.", "A crystal with this formula and space group has been made, but this one began from another, predicted structure, and needn't have the same arrangement of atoms."], "structure": {"cell": {"a": 4.223, "c": 6.431}, "sites": [["Hf", "2b", 0, 0, 0.25], ["Zn", "4f", "1/3", "2/3", 0.0304]], "relaxed_in": "r²SCAN", "starting_structure": "a calculated one from the Alexandria database"}, "values": {"unscreened_plasma_energy_of_free_electrons_eV": 3.04, "least_unscreened_plasma_energy_over_polarisations_eV": 2.18, "polarisation_of_plasmon_and_onset": "across c", "lowest_plasmon_eV": 14.26, "interband_onset_eV": null, "reflectance_percent": {"450 nm": 42, "550 nm": 45, "633 nm": 49, "650 nm": 50}, "permittivity_at_633_nm": {"ε1": -1.1, "ε2": 15}, "interband_ε2": {"0.5 eV": 63, "0.75 eV": 30, "1 eV": 52, "1.25 eV": 33, "1.5 eV": 26, "2 eV": 14, "3 eV": 13, "5 eV": 13}, "plasmonic_quality_−ε1/ε2_at_633_nm": 0.07, "colour_CIELAB": {"L*": 73, "a*": 2, "b*": 3, "C*": 4}, "sunlight_absorbed_by_an_opaque_piece_percent": 46, "daylight_through_a_10_nm_film_percent": 33, "width_of_hyperbolic_range_eV": 0.0, "absorption_of_a_small_sphere_in_water_um2_per_um3": {"400 to 700 nm": 16, "700 to 1350 nm": 5.6}, "mean_interband_ε2_from_800_to_2500_nm": 38}, "ground_state": {"method": "r²SCAN", "program": "dft", "energy_above_hull_meV_per_atom": 0, "magnetic_order": "none"}, "notes_on_the_results": {"notes": ["The free electrons' plasma energy is 3.04 eV (3.4 across c and 2.2 along c). The plasmon is given for light polarised across c, where the crystal conducts best. That polarisation's ε₁ first rises through zero at 0.34 eV, but with an ε₂ of 55 that is too damped to count as a plasmon. The lowest zero that is sharp, or has little loss, is the plasmon at 14.26 eV.", "Up to 8 eV, the mean ε₂ of the transitions between bands has local peaks of 63 at 0.5 eV, 52 at 1.0 eV and 14 at 4.8 eV. For light polarised across c, the ε₂ of the transitions between bands is already over 1 at 0.3 eV, the lowest energy that is looked at, so no onset is given. A clear window, in which it stays under 1 just above the plasmon, is looked for only where the plasmon lies under 5 eV.", "At 633 nm, by axis, ε is 1.5 + 12i across c and −6.2 + 20i along c. Depending on the polarisation, it reflects 43% across c and 60% along c, a contrast of 17 points.", "The absorption of a small sphere of it in water has no strong, clear peak between 0.5 and 5 eV, but rises to 38 μm² per μm³ by 5 eV. The sphere's plasmon needs ε₁ near −3.5 and a small ε₂.", "From 1.86 eV to 2.82 eV, ε₁ is negative for one polarisation and positive for another, and that is the widest of several such stretches. But to count as hyperbolic it has to be larger in size than ε₂ in both, and no such range is 0.05 eV wide. Within that stretch it comes nearest at 2.12 eV, where ε is 3.2 + 12i across c and −4.6 + 17i along c."]}, "run_times": {"this_property": ["r²SCAN single point with independent-particle optics (6 atoms, 700 k-points, 92 bands, k·p interpolation between the k-points): 75 s on 4 vCPUs (Intel Xeon)."]}}